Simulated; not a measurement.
{"formula": "Ca2MgO3", "space_group": "P-3m1", "property": "point defect", "of": {"defect": "N on O's site", "site": ["O", "2d", "1/3", "2/3", 0.8536]}, "method": {"name": "r²SCAN supercell at one k-point, searched from several starting structures in PBEsol, relaxed in VASP, given its energies by single points in our DFT code, corrected for its size, and set against HSE06's band edges", "program": "VASP 6.6.1 for the supercells' structures, with our DFT code for their energies, our DFT code for the band edges and the permittivity, our DFT code for the search for higher spins, and pydefect 0.10.1 for the correction", "known_error": "Twenty-four acceptors' levels were 0.26 eV from measured ones on average, and mostly too deep; formation energies were 0.5 eV off for Schottky and Frenkel pairs, nearly all in halides, and a like calculation of neutral oxygen vacancies was 0.8 eV off. All those tests but the oxygen vacancies' had VASP's energies for the supercells, and not our DFT code's. For those energies the cells weren't relaxed again in our DFT code, which would usually change the energies only slightly. A capture's relaxation and emission peak are more sensitive to that."}, "notes": ["The remaining notes are on the crystal's structure and ground state.", "The gap in r²SCAN is typically 20 to 30% too narrow, by our tests."], "caution": "Some of these results are doubtful; see the notes after them.", "structure": {"cell": {"a": 3.257, "c": 7.999}, "sites": [["Ca", "2d", "1/3", "2/3", 0.323], ["Mg", "1a", 0, 0, 0], ["O", "1b", 0, 0, 0.5], ["O", "2d", "1/3", "2/3", 0.8536]], "relaxed_in": "r²SCAN", "starting_structure": "a calculated one from the Open Quantum Materials Database"}, "values": {"host_band_gap_eV": 5.73, "stable_charges": null, "transition_levels": [{"charges": "+3/+2", "above_valence_band_eV": null, "below_conduction_band_eV": null}, {"charges": "+2/+1", "above_valence_band_eV": null, "below_conduction_band_eV": null}, {"charges": "+1/0", "above_valence_band_eV": null, "below_conduction_band_eV": null}, {"charges": "0/-1", "above_valence_band_eV": 2.47, "below_conduction_band_eV": 3.26}], "formation_energy_with_fermi_level_at_valence_band_top_eV": {"+3": null, "+2": null, "+1": null, "0": 1.56, "-1": 4.03}, "formation_energy_with_fermi_level_in_mid_gap_eV": 1.16, "growth_for_these_energies": {"favours_the_defect": "most", "chemical_potentials_from_elements_at_0_K_eV": {"N": -1.03, "O": -5.1}, "in_equilibrium_with": ["the phases into which the crystal would decompose, in its place", "N₂ gas at 1000 K and 1 bar", "solid MgO from the Materials Project", "solid Mg₃N₂ from the Materials Project"]}, "unpaired_electrons": {"+3": null, "+2": null, "+1": null, "0": 1, "-1": 0}, "capture_of_a_carrier": {"charge_before": 0, "captures": "electron", "zero_phonon_line_eV": 3.26, "relaxation_energy_eV": 1.1, "mean_phonon_energy_meV": 59, "huang_rhys_factor": null, "classical_barrier_to_nonradiative_capture_eV": null, "emission_peak_if_radiative_eV": 2.17, "emission_width_at_300_K_eV": 0.66}}, "ground_state": {"method": "r²SCAN", "program": "our DFT code", "energy_above_hull_meV_per_atom": 80, "magnetic_order": "none"}, "notes_on_the_results": {"notes": ["Charges from +3 to −1 were calculated, in a supercell of 54 atoms whose images lie 9.8 Å apart. There, at one mean-value k-point, away from Γ, VASP relaxed 23 defect structures with PBEsol, and then, with r²SCAN, the best at each charge that the defect held. A relaxation stops, often at its first step in the second functional, once it is predicted to gain under 4 meV more in the first or 8 meV in the second, and that gain is counted. One that runs out of steps may have up to 50 meV left. The size correction (after Kumagai and Oba) uses a static permittivity of 13.2 to 13.9 by axis. Of two sites it is on the one that is lowest at a charge of −1, by 0.26 eV in PBEsol. Its other charges were started only there, and on another site its levels may differ.", "Aligned by the mean electrostatic potential, HSE06's valence-band top lies 0.76 eV below r²SCAN's, and its conduction-band bottom 0.38 eV above r²SCAN's, whose gap is 4.59 eV with the supercell's settings. Unless it is said below, a deep level stays put while those edges move, so its depth changes by that edge's shift.", "The formation energies and levels are from single points in our DFT code with r²SCAN, at the same k-point, on the structures that VASP relaxed: the perfect cell's and the defect's at charges of +3, +2, +1, 0 and −1. The elements' energies are our DFT code's too, as the chemical potentials are. The structures, the spins, the orbitals that decide which states count and the relaxation that follows a capture are VASP's. So are r²SCAN's own gap and band edges above.", "At a charge of −1, it has 3 Mg at 2.15 Å and 3 Ca at 2.31 Å, where O had 3 Mg at 2.22 Å and 3 Ca at 2.35 Å. At a charge of 0, with one unpaired electron and 78% of the atoms' spin on one N, it has 3 Mg at 2.24 Å and 3 Ca at 2.41 Å, where O had 3 Mg at 2.22 Å and 3 Ca at 2.35 Å. At a charge of +1, with two unpaired electrons and 72% of the atoms' spin on one N, it has 3 Mg at 2.21 to 2.38 Å and 3 Ca at 2.48 to 2.58 Å, where O had 3 Mg at 2.22 Å and 3 Ca at 2.35 Å. At a charge of +2, with one unpaired electron and 65% of the atoms' spin on one N, it has 1 O at 1.42 Å, 2 Mg at 2.16 Å and 1 Ca at 2.46 Å, where O had 3 Mg at 2.22 Å and 3 Ca at 2.35 Å (of which 2 Ca are now 2.83 Å away and 1 Mg is now 2.56 Å away), and lies 0.6 Å off the site, and one O atom has moved 1.0 Å towards the defect's site. At a charge of +3, with two unpaired electrons and 60% of the atoms' spin on one N, it has 1 O at 1.29 Å and 2 Mg at 2.11 Å, where O had 3 Mg at 2.22 Å and 3 Ca at 2.35 Å (of which 3 Ca are now 2.74 to 3.81 Å away and 1 Mg is now 3.20 Å away), and lies 1.6 Å off the site.", "These energies put the crystal 80 meV per atom above its competing phases of other formulas, so it is taken as level with them, which narrows the chemical potentials' range or fixes them.", "Where a closed shell's last filled and first empty orbitals lay close in energy and were at least partly localised, our DFT code relaxed it in r²SCAN both without spin and as a triplet. For the charge of +3, where they lay 0.57 eV apart, the triplet was then relaxed in VASP too, and there it lies 0.47 eV lower than the closed shell, and so takes its place. No state with opposed spins and no net moment was sought.", "At a charge of 0 the defect can capture an electron from the conduction-band bottom, which frees 3.26 eV. The atoms then move, by 1.4 amu^½ Å in mass-weighted distance, and give 1.10 eV to phonons, so the emission peaks at 2.17 eV. Of that relaxation, 0.49 eV is the correction for the cell's size, mostly for the ions' polarisation beyond it. The motion and its forces are only those within the cell. By the forces that set off that motion, the phonons' mean energy is 59 meV. That makes the band 0.60 eV wide at half its height in the cold, and 0.66 eV at 300 K. The classical barrier to capture and the Huang–Rhys factor are too sensitive to the small forces that were left on the initial structure to be given. Any error in HSE06's gap passes into these energies. Stiff modes rule the phonons' mean energy, so a Huang–Rhys factor made from it would be a lower bound. In our tests in GaN, this method's emission peaks were 0.15 to 0.9 eV too low.", "N₂ and O₂ are taken as no richer than at 1000 K and 1 bar, and all else is at 0 K. With the Fermi level near enough to the valence-band top, or less than 1.70 eV below the conduction-band bottom, its energy is below zero, so it would form until it had pushed the Fermi level back. No growth is in equilibrium with so unstable a crystal. Its own atoms' chemical potentials are on average 0.08 eV higher than those that are used, and one element's may be many times that, which would shift the formation energies, but not the levels.", "The size correction reaches 1.7 eV, so the energy at a charge of +3 is less sure. The charge +2 came out stable by no more than this method's error, so it may not be stable at all. Each charge's spin was chosen at a k-point that splits degenerate levels, and in PBEsol unless another came close there or a triplet was run as above, so a higher one may be the true one. Only the nearest neighbours are listed, so longer bonds may be left out. HSE06 often makes so wide a gap too narrow, by a few tenths of an eV or, in the widest, by over 2 eV, so levels may lie further from one edge or both than is given, and one just inside the true gap may be missed. The edges' error also passes into the formation energies of charged states, and of those with a shallow or localised carrier.", "With two or more holes, this defect may have a lower structure than the search found, since the atoms around it can then bond or move in more ways than were tried. So the values that this is likeliest to change aren't given, and the others are for the structures that were found."]}, "run_times": {"this_property": ["Our DFT code, r²SCAN single point, 7 runs: from 2 s (6 atoms, 144 k-points) to 32 s (54 atoms, 1 k-point, spin-polarised, charged cell) on 4 vCPUs (Intel Xeon), summing to 1.9 min.", "Our DFT code, HSE06 single point with band energies (6 atoms, 72 k-points, bands at 1 k-point): 7 s on 16 vCPUs (AMD EPYC).", "Our DFT code, r²SCAN single point with band energies (6 atoms, 243 k-points, bands at 4 k-points): 4 s on 4 vCPUs (Intel Xeon 6975P-C).", "Our DFT code, r²SCAN DFPT Γ-point phonons, permittivity and Born charges with their ground state (6 atoms, 144 k-points, further k-points of its own for the field's response): 19 s on 4 vCPUs (AMD EPYC).", "pydefect, finite-size charge corrections, 28 runs: 2 to 4 s each on 4 vCPUs, summing to 66 s.", "Our DFT code, r²SCAN relaxation of a supercell's atoms, to compare its spins, 2 runs (54 atoms, 1 k-point): 26 s (2 steps) and 71 s (spin-polarised, 3 steps) on 4 vCPUs (Intel Xeon).", "Its runs, timed or not, include those on the perfect crystal, and any on an element, but not those behind its hull of competing phases."]}}